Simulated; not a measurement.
{"formula": "RbLiMoO4", "space_group": "Cc", "property": "Seebeck coefficient against doping and temperature", "of": {"carriers": "holes"}, "method": {"name": "Boltzmann equation at a constant relaxation time, on HSE06's bands with spin–orbit coupling, as our own script fitted them to its levels and r²SCAN's", "program": "The DFT code and BoltzTraP2 26.3.1", "known_error": "In our only tests with gaps over 1 eV in r²SCAN, on three oxides and TiCoSb, whose gaps reach 2.2 eV, it fell short of all 14 measured coefficients, typically by a third. Our checks add no k-points between the lines that a note describes, so a value can occasionally be off by several times what they show, above all where many bands cross near an edge, as in a supercell."}, "notes": ["Each mass is that of one parabolic band with as many holes and the same conductivity or Seebeck coefficient.", "The values without an axis are for grains of all orientations side by side. In so low a symmetry the axes are the conductivity's principal ones, which are found anew at each doping and temperature.", "While one sign of carrier conducts, the coefficient depends on how the relaxation time changes with energy, and not on its length. The second set of values has scattering in proportion to the density of states, which in doped crystals missed measurements by more, nearly always falling short, and sometimes had the wrong sign.", "Doping only moves the Fermi level in the static crystal's bands, which is crude at 10²¹ per cm³. Phonon drag and polarons are left out, and whether the crystal can be so doped or so heated isn't calculated.", "The remaining notes are on the crystal's structure and ground state.", "In a wide-gap oxide of Ti, V, Nb, Ta, Mo or W, the gap in r²SCAN is typically 0 to 15% below the measured edge of absorption, by our tests."], "caution": "Some of these results are doubtful; see the notes after them.", "values": {"net_doping_per_cm3": [1e+18, 1e+19, 1e+20, 1e+21], "seebeck_coefficient_microvolt_per_K": {"300 K": [757, 558, 361, 169], "600 K": [831, 633, 435, 238], "900 K": [875, 676, 478, 281]}, "seebeck_coefficient_with_scattering_by_density_of_states_microvolt_per_K": {"300 K": [695, 496, 299, 112], "600 K": [786, 588, 390, 194], "900 K": [845, 646, 448, 253]}, "seebeck_coefficient_by_axis_microvolt_per_K": {"best conducting": {"300 K": [747, 549, 351, 158], "600 K": [817, 618, 420, 222], "900 K": [861, 662, 464, 266]}, "second": {"300 K": [764, 566, 368, 178], "600 K": [842, 644, 446, 249], "900 K": [884, 685, 487, 289]}, "third": {"300 K": [797, 599, 401, 209], "600 K": [871, 673, 474, 278], "900 K": [906, 708, 509, 311]}}, "conductivity_over_relaxation_time_1e18_per_ohm_m_s": {"300 K": [0.0036, 0.036, 0.35, 3.0], "600 K": [0.0018, 0.018, 0.18, 1.6], "900 K": [0.0012, 0.012, 0.12, 1.1]}, "conductivity_over_relaxation_time_by_axis_1e18_per_ohm_m_s": {"best conducting": {"300 K": [0.007, 0.07, 0.69, 5.8], "600 K": [0.0032, 0.032, 0.32, 2.9], "900 K": [0.002, 0.019, 0.19, 1.8]}, "second": {"300 K": [0.0025, 0.025, 0.25, 2.2], "600 K": [0.0014, 0.014, 0.14, 1.3], "900 K": [0.00095, 0.0095, 0.094, 0.9]}, "third": {"300 K": [0.0011, 0.011, 0.11, 1.1], "600 K": [0.0008, 0.008, 0.079, 0.77], "900 K": [0.00062, 0.0062, 0.062, 0.6]}}, "fermi_level_below_the_valence_band_top_eV": {"300 K": [-0.17, -0.11, -0.05, 0.01], "600 K": [-0.41, -0.29, -0.17, -0.05], "900 K": [-0.67, -0.49, -0.31, -0.13]}, "conductivity_mass_in_electron_masses": {"300 K": [7.9, 7.9, 8.0, 9.3], "600 K": [16, 16, 16, 17], "900 K": [24, 24, 24, 25]}, "seebeck_mass_in_electron_masses": {"300 K": [7.7, 7.7, 7.7, 7.3], "600 K": [6.8, 6.8, 6.8, 6.6], "900 K": [6.4, 6.4, 6.4, 6.3]}, "highest_power_factor_over_relaxation_time_1e10_W_per_m_K2_s": {"300 K": 8.7, "600 K": 9.2, "900 K": 8.7}, "doping_at_that_power_factor_per_cm3": {"300 K": 8e+20, "600 K": 1e+21, "900 K": 1e+21}, "seebeck_coefficient_at_that_power_factor_microvolt_per_K": {"300 K": 185, "600 K": 238, "900 K": 281}, "gap_of_these_bands_eV": 6.13}, "structure": {"cell": {"a": 9.717, "b": 5.668, "c": 10.034, "beta": 111.07}, "sites": [["Rb", "4a", 0, 0.2187, 0], ["Li", "4a", 0.1194, 0.2407, 0.3708], ["Mo", "4a", 0.2444, 0.2499, 0.7468], ["O", "4a", 0.1152, 0.0594, 0.7783], ["O", "4a", 0.2022, 0.4546, 0.2739], ["O", "4a", 0.236, 0.2118, 0.5693], ["O", "4a", 0.4243, 0.1851, 0.8661]], "relaxed_in": "r²SCAN", "starting_structure": "a calculated one from the Materials Project"}, "ground_state": {"method": "r²SCAN", "program": "dft", "energy_above_hull_meV_per_atom": 0, "magnetic_order": "none"}, "notes_on_the_results": {"notes": ["The holes are so heavy that they may hop rather than move in bands, which the calculation assumes.", "The bands are r²SCAN's, corrected by a fit to HSE06's own levels at 43 k-points. Near the edges the fit misses a point that is left out of it by about 1 meV, on average.", "The bands have a gap of 6.13 eV, against a gap of 5.04 eV in r²SCAN with spin–orbit coupling.", "Within 0.3 eV of their top, the valence bands have maxima at the zone-boundary point k = (1, 0, 0) (one valley), at Γ (one valley, in one spin–orbit branch, 0.03 eV lower), at Γ (one valley, 0.05 eV lower), at a point near k = (0.29, 0, 0.18) (2 valleys, 0.13 eV lower) and further off at other points. Here k is in the reciprocal axes of the conventional cell. Valleys with a barrier of under 15 meV between them count as one. Where the coupling parts the spins, a valley that is named for a point may lie beside it. Where two bands cross, the interpolation can make the crossing look like a valley.", "The sums count the calculated bands' states within 1.2 eV of the band edges, with BoltzTraP2's limit on the Fermi function's argument (fd._FD_XMAX) set to 60. For the second set, our script finds the mean squared velocity at each energy in bins of 0.005 meV, on up to eight randomly shifted k-meshes.", "BoltzTraP2 interpolated the bands from 966 k-points that symmetry leaves distinct, and misses further points near the edges by about 1 meV. The crystal's lattice planes lie up to 9.4 Å apart, so each k-point near a band edge was put on a line of 16 across the zone, at right angles to those planes. As a check, the sums were repeated with lines of half as many, and with a Fourier series that is smoother from one line to the next, each time with other random shifts. That changes the given tables of Seebeck coefficients and conductivities by 2% or less, with a coefficient's size taken as at least 86 μV/K and at most 500.", "The highest power factor is sought among the dopings of 10¹⁷ to 10²¹ per cm³ that give the coefficient the carriers' own sign, and leave the Fermi level within 0.5 eV of the gap. At 600 and 900 K it is still rising at one of those limits."]}, "run_times": {"this_property": ["r²SCAN+SOC single point with band energies, 4 runs (14 atoms, 32 k-points): from 11 s (bands at 6 k-points) to 87 s (bands at 48 k-points) on 16 vCPUs, summing to 2.3 min.", "Gaussian-process model of a hybrid's correction to the bands, 3 runs: 1 to 2 s each on 4 vCPUs (AMD EPYC), summing to 4 s.", "HSE06+SOC single point with band energies, 2 runs (14 atoms, 15 k-points, light settings): 3.7 min (bands at 16 k-points) and 4.5 min (bands at 21 k-points) on 16 vCPUs (Intel Xeon).", "r²SCAN+SOC single point with band energies, 7 runs (14 atoms, 32 k-points): from 47 s to 3.5 min (both of those: bands at 129 k-points) on 16 vCPUs (Intel Xeon), summing to 9.7 min.", "BoltzTraP2, band interpolation and Boltzmann transport, 3 runs (14 atoms, 34 bands): from 59 s (486 irreducible k-points) to 74 s (966 irreducible k-points) on 4 vCPUs (AMD EPYC), summing to 3.3 min.", "BoltzTraP2, band interpolation and search for valleys (14 atoms, 34 bands, 66 irreducible k-points): 3 s on 4 vCPUs (AMD EPYC).", "Together these used 5.6 vCPU-hours."]}}